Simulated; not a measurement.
{"step": "Mo(N(CH3)2)4* → Mo(N(CH3)2)3* + N(CH3)2*", "covered_by": "I*, 8 in the cell, or 4.8 a nm²", "face": "tetragonal MoSi₂(112)", "about": "Part of a network of reactions for the thermal atomic layer deposition of MoSi2 on itself. The slab was cut from the crystal at rev-vdW-DF2's lattice (a = 3.215, c = 7.867 Å), and is 8.3 Å thick, with its lowest 57% of atoms held and Si outermost. In rev-vdW-DF2 it had the lowest surface energy of 19 endings of 9 low-index faces that aren't polar, each in its smallest cell, at chemical potentials midway between those of the film's equilibria with its two neighbouring solids. In rev-vdW-DF2's tests of this slab with Cl, CO and an adatom, a finer k-mesh than the energies' moved an energy of adsorption by up to 0.02 eV (1.8%), a wider cell (where the site was the same) by 0.03 eV (2.3%), and more held layers by 0.09 eV (7.4%), where the percentages are of those energies' mean size. Its outer atoms shift off their symmetric places, in patterns that lie within 0.02 eV a cell of one another. The film is taken to be this form of the crystal, though it may grow in another, or be amorphous.", "method": "Plane-wave PAW DFT in our DFT code. rev-vdW-DF2 made the structures and vibrations, from starts that learned potentials proposed, and r²SCAN+rVV10, optB88-vdW and RPBE are single points on those structures. optB88-vdW is close kin to rev-vdW-DF2, so their agreement shows little. RPBE has no dispersion, so it binds large fragments too weakly, to the slab and to each other. A star marks what is adsorbed. Energies are electronic, with no zero-point energy unless they say so. PET-MAD ran with D3 dispersion. The slab is Mo32Si80, with its lowest 64 atoms held, in a cell of 1.65 nm² by 30 Å, with a dipole correction. Its k-mesh is 2×2 shifted for structures and 2×2 shifted for energies, which are extrapolated from a Gaussian smearing of 0.2 eV. Each energy had a search for lower electronic states. rev-vdW-DF2's also tested for a magnet, and the other methods have spin only where it found one. In a bond or a structure the slab's atoms are marked (s) and the layer's (l), and z is from the slab's highest atom under the layer alone. Atoms count as bonded within 1.22 times the sum of their covalent radii plus 0.1 Å, and hollows of different stacking aren't told apart. Wavenumbers are with the slab held still, so by the reduced mass the stretch of a bond to one of its atoms is too low, by up to about half where that atom is much the lighter. The layer is held still too, so the stretch of a heavy atom's bond to one of its light atoms can be several times too low. The layer's copies are spectators, and whatever the equation names is added to them. Every structure has that same count, which stay whole on the slab but are arranged anew, and its energy is taken against the layer alone, as its own search arranged it, which needn't be the lowest way. What is added can squeeze the spectators into the rest of a small cell, which can cost more than on a wide face at this coverage. Only a metal atom that is added, bare or in a complex, may bond to spectators, and not if one of its ligands is their like. Any other bond to one counts as another species, and so as another step. Whether such a layer would form, or last at a process's temperature, isn't tested here. Each reactant and product is at its lowest found, in a cell of its own with the whole layer. But Mo(N(CH3)2)4* was sought by landing the free molecule, so a lower form may lie behind a barrier. A path may pass through such a form, and the values still count from the given one.", "the_layer_alone_in_rev-vdW-DF2": {"copies_by_their_bonds": {"I to 1 Si": 8}}, "search": "The learned potential PET-MAD began 18 scans and 40 guesses with the bonds half made, tried tops in 112 further arrangements of the spectators, and refined the lowest. DFT tried 2 of its lowest paths, and a lower one may exist. Moves between sites, of the spectators too, are taken to be faster than the step.", "known_errors": ["Against 15 barriers of small molecules on Ru, Rh, Ir and NiAl, derived from measurements (three are those of functionals that match molecular beams, one of them RPBE), the mean absolute error was 0.41 eV (46% of the mean size) in rev-vdW-DF2, 0.50 (55%) in r²SCAN+rVV10, 0.35 (39%) in optB88-vdW and 0.16 (18%) in RPBE. On average rev-vdW-DF2 put the 7 from the gas 0.56 eV (77%) too low, the 5 splittings on the surface 0.29 eV (31%) too low and the 3 recombinations 0.28 eV (22%) too high. In rev-vdW-DF2, 29 differences between them of over 0.2 eV (0.87 on average) were 58% off, and 86% had the right sign. So rev-vdW-DF2 missed our pass mark (0.2 eV and 25%, with differences under 50% off and 85% right in sign). RPBE met it. Trends between faces are barely tested. No measured case had a halogen, a precursor or a large ligand, or was on Mo or a silicide.", "In all 26 whole reactions that were checked against tabulated enthalpies (of metal halides, carbonyls and RuO₄), all four methods put the way from the gaseous precursor to the film too far uphill, by a mean 1.6 to 1.9 eV a molecule (47% to 57% of the mean size). Their spread doesn't show this error, and how it's shared among the steps is unknown.", "That check is of clean faces. Among spectators only two values were checked, water's binding among O on Ru and CO's barrier to burning among O on Rh (with 0.44 of a layer, against the measured 0.5), and the mean absolute error was 0.18 eV (20% of the mean size) in rev-vdW-DF2, 0.33 (37%) in r²SCAN+rVV10, 0.18 (21%) in optB88-vdW and 0.27 (30%) in RPBE. These are too few for a pass.", "A lower arrangement may exist. A fragment that is no step's reactant has seldom had such a start.", "Of 161 random states and tops on covered faces, a search twice as long from another seed found one lower by over 0.1 eV for 29 (18%), by 1.12 eV at most, and only a higher one for 25. It found one for 1 of the 2 that had none.", "In 14 random cases with no spin in the narrower cells, VASP's r²SCAN+rVV10 gave the saddles' heights over their two ends within 0.008 eV of this program's on average (1.0% of their mean size), and 0.04 eV at worst."], "outcome": "On the lowest proposed path DFT couldn't converge this step's saddle, so the barrier is only an estimate, which may be too high or too low. The top is no stationary point: DFT relaxed it with its reacting coordinates held where PET-MAD's path was highest, and with springs on any other bond within the adsorbate that was about to part. ", "in_rev-vdW-DF2": {"apart": {"Mo(N(CH3)2)4*": "it lies clear of the slab"}, "at_the_top": {"bonds_to_the_slab_Å": {"N24–Si(s)": [1.83]}, "own_bonds_Å": {"Mo1–N6": 1.93, "C2–N6": 1.45, "N6–C7": 1.46, "Mo1–N15": 1.93, "C11–N15": 1.46, "N15–C16": 1.46, "C20–N24": 1.48, "N24–C25": 1.48, "Mo1–N33": 1.88, "C29–N33": 1.46, "N33–C34": 1.46}, "bader_charge_e": 0.11, "bader_charges_e": {"Mo1": 1.69, "C2": 0.35, "N6": -1.06, "C7": 0.31, "C11": 0.32, "N15": -1.03, "C16": 0.33, "C20": 0.28, "N24": -1.35, "C25": 0.28, "C29": 0.31, "N33": -0.97, "C34": 0.28}, "work_function_eV": {"the_layer_alone": 5.38, "with_it": 3.68}, "moment_of_the_cell_μB": 0.29, "to_the_nearest_spectators_Å": ["Mo1–I(l) 2.95", "H36–I(l) 2.76", "H23–I(l) 2.83", "H28–I(l) 2.89"]}}, "notes": ["On the clean face's lowest proposed path DFT found no saddle, as it only falls towards the products, so there is no top to compare.", "Mo(N(CH3)2)4* is bound differently on the clean face (Mo to 1 Mo and 3 Si; N to 1 Si (×2)), so the two faces' values are of unlike states."], "doubts": ["The barrier to getting through the layer from the gas has no estimate here, and may be what limits this step.", "Some of these results are doubtful; see the notes after them."], "notes_on_the_results": {"doubts": ["Mo(N(CH3)2)4* has no bond to the surface, but a Bader charge of +0.65 e in rev-vdW-DF2. The energy of such a transfer of charge depends on the cell's area, and these functionals tend to overstate it.", "In rev-vdW-DF2 1 of 6 starts of Mo(N(CH3)2)4* on the clean face didn't stay as they were. The lowest of those became Mo(N(CH3)2)3* + N(CH3)2*, 0.16 eV below the given state, which may be short-lived.", "The top, with the layer, moves an atom of the slab by about 0.84 Å, so it doesn't simply lie on the face as that was cut."]}, "run_times": ["a search for a fragment's layers with the learned potential PET-MAD (132 atoms): 2,333 s on 16 vCPUs (AMD EPYC).", "anneals by molecular dynamics, and relaxations with a learned potential, and not DFT (120 atoms): 35 s on one shared H100.", "relaxations with a learned potential, and not DFT (120 atoms): 1 s on one shared H100.", "rev-vdW-DF2 relaxation of a slab in our DFT code, 5 runs (120 atoms): 101 to 237 s each on 16 vCPUs (AMD EPYC, Intel Xeon).", "rev-vdW-DF2 single point on a slab in our DFT code, with a search for lower electronic states, 4 runs (120 to 157 atoms): 49 to 420 s each on 16 vCPUs (AMD EPYC, Intel Xeon).", "a search for a fragment's poses with the learned potential PET-MAD (149 atoms): 2,435 s on 16 vCPUs (AMD EPYC).", "a search for a step's saddles with the learned potential PET-MAD, 2 runs (149 to 157 atoms): 4,707 to 6,763 s each on 16 vCPUs (AMD EPYC, Intel Xeon).", "a search for a fragment's poses among spectators with the learned potential PET-MAD (157 atoms): 833 s on 16 vCPUs (AMD EPYC).", "rev-vdW-DF2 search for a saddle and its ends in our DFT code, with the learned potential PET-MAD choosing the steps (157 atoms): 21,977 s on 16 vCPUs (Intel Xeon).", "r²SCAN+rVV10 single point on a slab in our DFT code, with a search for lower electronic states, 2 runs (120 to 157 atoms): 554 to 1,027 s each on 16 vCPUs (Intel Xeon).", "optB88-vdW single point on a slab in our DFT code, with a search for lower electronic states, 2 runs (120 to 157 atoms): 50 to 439 s each on 16 vCPUs (AMD EPYC, Intel Xeon).", "RPBE single point on a slab in our DFT code, with a search for lower electronic states, 2 runs (120 to 157 atoms): 70 to 337 s each on 16 vCPUs (AMD EPYC, Intel Xeon).", "rev-vdW-DF2 force constants of an adsorbate by finite differences in our DFT code, 7 runs (157 atoms): 2,590 to 6,546 s each on 16 vCPUs (Intel Xeon)."]}